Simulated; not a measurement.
{"formula": "RbSc(SeO3)2", "space_group": "P6_3mc", "property": "the gap in a hybrid whose exact exchange follows the crystal's screening at every distance", "method": {"name": "a range-separated dielectric-dependent hybrid, starting from the crystal as relaxed in r²SCAN", "program": "dft", "run_in": "DD-RSH-CAM with spin–orbit coupling", "in_general": "DD-RSH-CAM (Chen et al., 2018, Phys. Rev. Materials 2, 073803) has full exact exchange at short range, and at long range a share 1/ε∞, by r²SCAN. Elements beyond Ni bring spin–orbit coupling, except beside some lanthanides. Zero-point motion is omitted. On 37 semiconductors without O or Cu, at measured cells, its mean error was 0.16 eV, and plain HSE06's 0.22. Many oxides' gaps are 0.5 to 1 eV too wide. The DFT code gives the permittivity, the screening and the levels. Our own scripts fit the range, and find the band edges, taking levels between the k-mesh's points from a like hybrid of shorter range."}, "notes": ["The DFT code calculated the crystal as relaxed in r²SCAN, with no atom moved, and made its orbitals self-consistent in the dielectric-dependent hybrid DD-RSH-CAM. Here its share of exact exchange falls from 100% at short range to 32.0% at long range, and the rest is PBE's. The share is half way down when two electrons are 0.36 Å apart."], "values": {"band_gap_by_DD-RSH-CAM_in_eV": 8.06, "excess_of_the_least_direct_gap_over_the_band_gap_by_DD-RSH-CAM_in_eV": 0.12, "electronic_permittivity_by_r²SCAN": 3.12, "inverse_range_of_the_screening_in_Å⁻¹": 1.31}, "structure": {"cell": {"a": 5.622, "c": 12.263}, "sites": [["Rb", "2b", "1/3", "2/3", 0], ["Sc", "2b", "1/3", "2/3", 0.3092], ["Se", "2a", 0, 0, 0.3441], ["Se", "2b", "1/3", "2/3", 0.6527], ["O", "6c", 0.1559, 0.8441, 0.4084], ["O", "6c", 0.4904, 0.5096, 0.7119]], "relaxed_in": "r²SCAN", "starting_structure": "a measured one from the Crystallography Open Database"}, "notes_on_the_results": {"notes": ["The share at long range is the inverse of the electronic permittivity, which by perturbation theory in r²SCAN is 3.12, the mean of the principal values 2.60, 3.38 and 3.38.", "The inverse range, μ = 1.31 Å⁻¹, is fitted to the screening, as calculated at 1428 wavevectors in the random-phase approximation on r²SCAN's bands.", "Band gap in DD-RSH-CAM, with spin–orbit coupling: 8.06 eV, indirect, from Γ to M. The least direct gap is 8.17 eV, at M. Without the coupling the band gap is the same. The change that the coupling makes was found on a coarser k-mesh."]}, "run_times": {"this_calculation": ["r²SCAN DFPT permittivity and Born charges with their ground state (20 atoms, 32 k-points, further k-points of its own for the field's response): 23 s on 16 vCPUs (Intel Xeon).", "RPA@r²SCAN dielectric matrix at one q-point with its ground state (20 atoms, 4 k-points, 1,400 empty bands, 150 eV screening cutoff): 54 s on 16 vCPUs (AMD EPYC).", "DD-RSH-CAM single point, 2 runs (20 atoms): 33 s (18 k-points) and 3.0 min (32 k-points) on 16 vCPUs.", "DD-RSH-CAM's screened stand-in single point with band energies, 2 runs (20 atoms, bands at 3 k-points): 48 s (18 k-points) and 4.8 min (32 k-points) on 16 vCPUs.", "r²SCAN+SOC single point with band energies (20 atoms, 32 k-points, with a search for the band edges over many further k-points): 19 s on 16 vCPUs (AMD EPYC).", "DD-RSH-CAM+SOC single point (20 atoms, 18 k-points): 7.4 min on 16 vCPUs (Intel Xeon).", "DD-RSH-CAM's screened stand-in+SOC single point with band energies (20 atoms, 18 k-points, bands at 2 k-points): 2.9 min on 32 vCPUs (AMD EPYC).", "Together these used 6.4 vCPU-hours."]}}